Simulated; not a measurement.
{"formula": "Ca4GdO(BO3)3", "space_group": "Cm", "property": "surface energy and band edges", "of": {"face": "(1 1 1)", "terminations": ["half a plane of O, with Ca at 0.68 Å beneath it as cut", "half a plane of O, with 2 O at 0.64 Å and OB at 0.82 Å beneath it as cut"]}, "method": {"name": "r²SCAN on a slab", "program": "dft"}, "notes": ["The cut leaves half of one plane on each side, and a face that ends in a whole plane can have very different values.", "The cut breaks 15.6 Ca–O (2.32 to 2.85 Å) and 2.6 Gd–O (2.26 to 2.42 Å) bonds per nm², for the two new faces together.", "The slab's two sides differ, so its energy and stress are their means, and any pair of numbers is in the order of the terminations.", "The slab is bare and stoichiometric. A learned potential (PET-OMat, with Tb for Gd) chose its cut.", "The remaining notes are on the crystal's structure and ground state.", "The gap in r²SCAN is typically 20 to 30% too narrow, by our tests.", "r²SCAN can choose the wrong magnetic order, or give one to a crystal that really has none."], "caution": "Some of these results are doubtful; see the notes after them.", "structure": {"cell": {"a": 8.077, "b": 15.998, "c": 3.552, "beta": 101.28}, "sites": [["Ca", "4b", 0, 0.1127, 0], ["Ca", "4b", 0.1227, 0.3175, 0.3293], ["Gd", "2a", 0.3592, 0, 0.6728], ["B", "2a", 0.7341, 0, 0.3733], ["B", "4b", 0.3093, 0.1944, 0.7549], ["O", "2a", 0.1855, 0, 0.0924], ["O", "2a", 0.5599, 0, 0.2765], ["O", "4b", 0.1521, 0.1718, 0.5572], ["O", "4b", 0.3201, 0.4253, 0.4214], ["O", "4b", 0.3279, 0.269, 0.9502], ["O", "4b", 0.4472, 0.1429, 0.7527]], "relaxed_in": "r²SCAN", "starting_structure": "a measured one from the Crystallography Open Database", "slab": {"atoms": 108, "thickness_A": 17.6, "surface_cell": {"a": 8.96, "b": 9.44, "gamma": 114.8}}}, "values": {"mean_surface_energy_J_per_m2": null, "ionisation_energy_eV": null, "electron_affinity_eV": null}, "ground_state": {"method": "r²SCAN", "program": "dft", "energy_above_hull_meV_per_atom": 0, "magnetic_order": "antiferromagnetic"}, "notes_on_the_results": {"notes": ["As cut, the slab has an electric field inside, from a polar cut or from charge that passes between its sides, and it wasn't relaxed. Another termination of this face needn't have one. Such a field tilts a slab's levels, and makes its energy depend on its thickness. So its figures are unreliable, and none is given as a value."], "on_the_method": {"known_error": "None applies, since it gives no value."}}, "run_times": {"this_property": ["The learned potential PET-OMat, first guess at the structure, which DFT may not use (36 atoms): 14 s on 4 vCPUs (AMD EPYC).", "The learned potential PET-OMat, screening and relaxations of candidate slabs, 10 runs: from 6 s (at most 96 atoms) to 8.7 min (at most 200 atoms, 8 faces) on 16 vCPUs, summing to 28 min.", "r²SCAN single point, 23 runs (spin-polarised): from 18 s (36 atoms, 36 k-points) to 33 min (108 atoms, 49 k-points, cell with vacuum) on 16 vCPUs, summing to 3.8 h.", "r²SCAN single point, 5 runs (spin-polarised, cell with vacuum): from 6.5 min (108 atoms, 49 k-points) to 24 min (180 atoms, 28 k-points) on 32 vCPUs (AMD EPYC), summing to 75 min.", "r²SCAN single point with band energies, 2 runs (36 atoms, bands at 1 k-point, spin-polarised): 26 s (12 k-points) and 30 s (3×3×3 k-mesh) on 16 vCPUs (Intel Xeon).", "HSE06 single point with band energies (36 atoms, 12 k-points, bands at 2 k-points, spin-polarised): 1.9 min on 16 vCPUs (Intel Xeon).", "Together these used 108 vCPU-hours.", "These runs were for 9 cuts of its faces together."]}}